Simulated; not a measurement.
{"formula": "NaLuS2", "space_group": "R-3m", "property": "an insulator's band gap by Slater's half-occupation idea, a semilocal stand-in for GW", "method": {"name": "the DFT-1/2 method, starting from the crystal as relaxed in r²SCAN", "program": "VASP 6.6.1; Quantum ESPRESSO 7.5 for the free atoms' tabulated potentials", "run_in": "PBEsol-1/2", "in_general": "Ferreira, Marques and Teles's method (2008) adds to PBEsol the change in an atom's potential on losing half an electron, cut off to give the widest gap. It is self-consistent, without spin–orbit coupling. Quantum ESPRESSO's atomic code gives that change in the potential, and VASP the levels. Our own scripts trim the change, add it to the PAW data, choose the shells and radii, and find the band edges.", "caveats": ["Its base functional and its rule for d shells were kept here partly because the alternatives overshot measured gaps further, and this crystal may have been among those compared."]}, "caution": "Some of these results are doubtful; see the notes after them.", "structure": {"cell": {"a": 3.886, "c": 19.825}, "sites": [["Na", "3a", 0, 0, 0], ["Lu", "3b", 0, 0, 0.5], ["S", "6c", 0, 0, 0.2414]], "relaxed_in": "r²SCAN", "starting_structure": "a measured one from the Crystallography Open Database"}, "values": {"band_gap_in_PBEsol-1/2_in_eV": 3.77, "excess_of_the_least_direct_gap_over_the_band_gap_in_PBEsol-1/2_in_eV": 0.77}, "notes_on_the_results": {"notes": ["Band gap in PBEsol-1/2, by VASP, on the structure that r²SCAN gave: 3.77 eV, indirect, from Γ to the zone-boundary point k = (0, 0.5, 1). The least direct gap is 4.54 eV, at the zone-boundary point k = (0, 0.5, 1). Here k is in the reciprocal axes of the conventional cell.", "In plain PBEsol, the valence top's projection on the atoms' orbitals is 89% S p. Half an electron was taken from S 3p.", "The radius was scanned on a coarser k-mesh, where plain PBEsol gives a gap of 2.13 eV. With S 3p's potential cut off at 1.57, 1.83 and 2.14 Å, the gap is 3.55, 3.76 and 3.60 eV, so 1.85 Å was taken, at the peak of a curve through those.", "With the correction, the projection is 83% S p and 15% Lu f at the valence top, and 79% Lu d and 13% S d at the conduction bottom. Lu f wasn't corrected, and PBEsol puts filled f levels too high, so its share of the top may narrow the gap.", "Band gap in r²SCAN itself, by our DFT code in the ground state: 2.68 eV, indirect, from Γ to the zone-boundary point k = (0, 0.5, 1)."], "on_the_method": {"caveats": ["Lu f wasn't corrected, and PBEsol puts filled f levels too high, so its share of the top may narrow the gap."]}}, "run_times": {"this_calculation": ["VASP, PBEsol-1/2 ground state and band-edge search, with the coarser runs that choose the correction (4 atoms, 108 k-points): 60 s on 16 vCPUs (AMD EPYC)."]}}